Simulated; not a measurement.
{"formula": "Sr3Pd4Sn2", "space_group": "C2/m", "property": "Mössbauer parameters", "of": {"nucleus": "119Sn"}, "method": {"name": "r²SCAN", "program": "dft", "known_error": "In our tests its isomer shifts missed 27 measured ones by 0.12 mm/s on average, and its splittings were typically a quarter off, and too large for tin(II)."}, "notes": ["The parameters are for atoms at rest. Velocities are for the γ ray of 23.87 keV. The splitting has the sign of eQVzz, for the excited level's tabulated quadrupole moment Q of −132 mb (Stone, IAEA, INDC(NDS)-0833, 2021).", "The isomer shift is against CaSnO₃ or SnO₂, from the density at the nucleus by a straight line that is fitted to the measured shifts of 27 sites. How well it ranks similar crystals hasn't been tested.", "Spin–orbit coupling is left out, which can move the gradients at and beside Sn. In our tests it moved some heavy elements' by next to nothing, and Bi's in Bi₂Se₃ by over half."], "structure": {"cell": {"a": 11.07, "b": 4.604, "c": 8.974, "beta": 99.83}, "sites": [["Sr", "2a", 0, 0, 0], ["Sr", "4i", 0.3758, 0, 0.6155], ["Pd", "4i", 0.0873, 0, 0.6361], ["Pd", "4i", 0.2657, 0, 0.9144], ["Sn", "4i", 0.3202, 0, 0.2195]], "relaxed_in": "r²SCAN", "starting_structure": "a calculated one from the Open Quantum Materials Database"}, "values": {"sites": {"Sn": {"isomer_shift_mm_per_s": 1.72, "quadrupole_splitting_mm_per_s": -0.79, "Vzz_1e21_V_per_m2": 9.5, "asymmetry": 0.14, "Vzz_axis": "at 80° to its shortest bond (to Pd)"}}}, "ground_state": {"method": "r²SCAN", "program": "dft", "energy_above_hull_meV_per_atom": 17, "magnetic_order": "none"}, "notes_on_the_results": {"notes": ["By Löwdin's projections, Sn's valence shell holds 1.32 s and 2.98 p electrons, of which the p orbital along the axis of Vzz holds 1.01 electrons, and the two across it 0.98 each on average. These counts move charge from anions to cations, so they compare only between sites with like neighbours, and to about 0.03 electron. In our tests an imbalance of under 0.2 electron followed the gradient poorly. In a few test crystals an s electron was worth about +3.6 mm/s of shift, and a p electron −0.4."]}, "run_times": {"this_property": ["r²SCAN single point with electric field gradients, 2 runs (9 atoms): 24 s (972 k-points) and 43 s (1,920 k-points) on 16 vCPUs (AMD EPYC).", "r²SCAN single point (9 atoms, 450 k-points): 18 s on 16 vCPUs (AMD EPYC).", "Together these used 23 vCPU-minutes."]}}